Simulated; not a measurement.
{"film": "Al3Ti", "face": "Al₃Ti(110)", "precursor": "TiCpCl3", "co_reactants": ["AlH3(N(CH3)3)"], "abbreviations": {"CpH": "cyclopentadiene, C5H6", "Cp": "cyclopentadienyl, C5H5"}, "about": "A calculated cycle of thermal atomic layer deposition (ALD), in growth on one face of the film itself, so it says nothing of nucleation on another material. Its values are calculated, and use a measurement only where they say so. The precursor and the process may never have been tried, and volatility wasn't calculated. * marks an adsorbed species, (g) a gas and (s) a solid. Formulas show which atoms are joined, and no multiple bonds.", "caveat": "In rev-vdW-DF2's tests of this slab with Cl, CO and an adatom, a finer k-mesh than the energies' moved an energy of adsorption by up to 0.03 eV (1.9%), a wider cell (where the site was the same) by 0.007 eV (0.5%), and more held layers by 0.07 eV (4.5%), where the percentages are of those energies' mean size.", "series": ["Thermal ALD on Al₃Ti(110) with AlH3(N(CH3)3), in which the metal's precursor changes", "Thermal ALD on Al₃Ti(110) from TiCpCl3, in which the co-reactant changes", "Thermal ALD from TiCpCl3 and AlH3(N(CH3)3), in which the film or its face changes"], "conditions": "TiCpCl3 at 10 Pa for 2 s, then AlH3(N(CH3)3) at 100 Pa for 10 s, each followed by 5 s in vacuum.", "method": {"slab": "The slab was cut from the crystal at rev-vdW-DF2's lattice (a = 3.833, c = 8.610 Å), and is 8.1 Å thick, with its lowest 57% of atoms held and Al outermost. In rev-vdW-DF2 it had the lowest surface energy of 23 endings of 9 low-index faces that aren't polar, each in its smallest cell, at chemical potentials midway between those of the film's equilibria with its two neighbouring solids.", "dft": "Plane-wave PAW DFT in our DFT code. Each adsorbed fragment and each step was calculated alone on a slab about 11 to 14 Å wide. Learned potentials proposed poses and paths, and rev-vdW-DF2 gave the structures and the adsorbates' harmonic vibrations. r²SCAN+rVV10, optB88-vdW and RPBE are single points on those. optB88-vdW is close kin to rev-vdW-DF2, so their agreement shows little. RPBE has no dispersion, and can leave a molecule unbound on those structures, which acts as a false barrier to its landing, so its kinetics means little for bulky precursors.", "network": "The steps were listed by rule: the loss of each ligand, the scissions of small fragments, chosen transfers of H and of ligands, and the ways to volatile products. A step outside that list may be faster. A metal complex or silane that any of our cycles doses is taken only in the pose in which it lands, even where a step makes it on the face. Some have a form that is lower by 0.2 to about 2 eV, so such a step can be far too slow. A larger ligand breaks down only by the one or two routes that a rough search with the learned potential PET-MAD found easiest, and takes H in one order. That choice matters: for one Ru precursor, adding other cycles' carbon fragments cut the growth 7 to 600 times, and the precursor's own deposition thousands of times. The co-reactant by itself runs on all this cycle's steps, which depend on the precursor's ligands, so its own deposit, and whether growth counts as self-limited, can differ greatly between cycles on one face.", "rates": "Harmonic transition-state theory, on the adsorbates' own modes less a saddle's lowest, with those under 50 cm⁻¹ raised to that, and ideal gases with their full entropy. There's no tunnelling, and equivalent paths count once. Diffusion and a molecule's landing in its adsorbed state are assumed to have no barrier. An atom joins or leaves a solid, with no barrier, as a bare adatom. On a flat face a lone one usually lies well above the solid, so the last ligand may leave more easily at a real step or island. A metal atom can also do so with one of the face's O, as at a kink, and in a further run with one halogen. Either can give etching, which may or may not be real. Where DFT's layers of a compound film's own elements, or of Al or Zn, gather into islands, atoms also pass straight between those and the solids, which can speed etching as well as growth, though a step's values are a lone adatom's. Other atoms first have to leave theirs.", "simulation": "Our own mean-field rate equations, with 15 sites a nm² and nothing fitted to measurements, ran from the clean face for up to 100 cycles. Residues can go on building up for thousands, so even a growth that isn't marked as still changing may later fall, or stop. By-products never return, one with a metal, Si or B but no C or H leaves no faster than its vapour pressure in that functional allows (where it isn't also a reactant, and the calculated solids and 100 Pa of O2 can make it up; RPBE's is often many powers of ten above the others', and can give false etching), and the face keeps its structure. In a cycle, residues stay on top and block the face, and a solid that their chemical potentials favour is only noted. The precursor was also run by itself, on the steps that all its cycles on this face share, and once more with its metal's carbides, nitrides, oxides and phosphides free to grow and one atomic layer of the film within reach. Any carbon of its own can also become graphite, with no barrier, in a third such run, and in no other. In those three its own O, and its N except on a nitride, are crowded as its other fragments are. No other solid has a surface of its own, so the model can miss the growth of an oxide that ends a real window. The cycles ended sooner only where they repeated exactly, or were very slow to integrate. Any others are marked as still changing if their deposit varied by over 5% plus 0.005 atoms a nm² in the last 30, unless they swing. A swing's mean can depend on the time steps. The metal and each calculated compound of the film's two elements can grow, with no barrier to nucleation or to mixing, though a bare metal atom reaches a compound only through its pure solid, and one atomic layer of the earlier film can react in each cycle, or in the whole of a reactant's run by itself. Many windows rest on that depth. Bare foreign adatoms that are under 1e-20 a site name no solid, unless the face also holds islands of them, or bare carbon chains.", "crowding": "A fragment's binding weakens as in DFT's layers of it, or of one with the same two or more atoms other than H, and steeply beyond the densest, which a small cell can make too sharp for a large ligand. Any other, and NH3, is raised by the layer's spreading pressure times its van der Waals footprint, and if it's volatile by at most its binding. Any attraction in DFT's layers is left out, unless single atoms gather into islands. A gas with a calculated vapour pressure counts as volatile above 1e-4 Pa, a sharp switch that can itself start or stop the growth. Only this cycle's own layers lend their curves, so another cycle on this face may crowd the same fragment differently. A molecule that may lie on top of the layer takes almost no room, so one that evaporates slowly can pile up past a layer. A metal complex's saddle is raised as its reactants are, and any other by the mean of its two sides. There are no hydrogen bonds between unlike species, so NH3 and H2O are hindered too much. In 5678 of our rev-vdW-DF2 calculations of a fragment or a saddle in a layer of another, made after this rule was chosen, the mean rise was 0.52 eV, and 0.80 eV by this rule, whose mean error was 0.50 eV (77% of the rises' mean size). 40% of those layers were of O, CO, Cl or F, and 75% on pure metals. A full layer can jam, since a step's products need their whole size in it, which can give a false lack of growth. Growth can be very sensitive to those sizes: making one residue 7% smaller cut one cycle's a hundredfold, and giving fragments that differ only in H their own sizes, in place of one, moved some onsets by over 200 K, in several functionals alike. The model also assumes that H crowds only H, that bare metal atoms crowd only each other, that a co-reactant's own O, N, halogen, Si, B, Al or Zn species crowd only each other (but for O beside a halide or oxide precursor), and that all the rest crowd each other. In DFT's layers those groups do crowd each other. The assumption stands in for a real layer's defects and for reactions on top of it, so the groups' amounts can add up to more than a real face holds. One further run has a single group. Where a layer was calculated in two cells, and its lone fragment binds more strongly in the wider one than in the narrower, that gain is left out, as is any smaller repulsion. Once off its Al, the alane's amine is crowded with the precursor's residues, on its own layer's curve, but is raised by at most its binding."}, "checks_against_measurements": ["This model missed our pass mark against published processes (70% of each outcome right, and temperatures within 50 K, better than guessing their median and 75% in order). So did an earlier version, whose cases guided its changes. It ran at its own doses, on flat faces, and is fitted to no case, but wasn't built blind to any. Growth counted, self-limited or not, at any temperature that the paper tried, unless one foreign solid stayed favoured. The figures are rev-vdW-DF2's. Its new cases are too few for a pass. Of 6 processes that grew the metal, it grew it in 3, but all of those are just old cases with one more dose. In 6 that grew an oxide or a nitride, it grew no metal, but nothing else either. For 7 precursors, its temperatures of decomposition were a mean 219 K from the published ones (42% of the absolute temperature; +162 K with its sign), or 120 K (23%; +40 K) if their carbon can become graphite, against 85 K for guessing their median. Many of the published ones are only upper bounds, and one is disputed. On the old cases, which are no test of the changes, it grew the metal in 19 of the 24 that did (RPBE in 4, and rev-vdW-DF2 in 2 if every adsorbate crowds every other), and wrongly in 3 of the 11 that didn't. It was off by 78 K (16%; +58 K) in 18 lowest reported temperatures of growth, against 47 K for guessing, and by 267 K (50%; +255 K) in 8 of decomposition, or 126 K (24%; +37 K) with graphite, against 86 K. Temperatures outside 50 to 650 °C count as those ends, and without graphite 9 of the 15 precursors didn't decompose below 650 °C. Most of the processes that grew the metal burn the ligands of Ru, Rh or Ir, and none confirms the model's growth from a chloride, or of a silicide or an aluminide.", "Against the tabulated enthalpies of 26 whole reactions of 12 precursors (halides, carbonyls and RuO₄), for each molecule of precursor, the mean absolute error was 1.57 eV (47% of the mean size) in rev-vdW-DF2, 1.59 (47%) in r²SCAN+rVV10, 1.94 (57%) in optB88-vdW and 1.76 (52%) in RPBE. Every one was too far uphill in every method, so the methods' spread doesn't show this error. VASP repeated three of them in all but RPBE, and was a further 0.05 to 0.36 eV uphill (2% to 13% of the error). In rev-vdW-DF2, 93 differences between them of over 0.3 eV (5.1 on average) were 15% off, and 95% had the right sign. So rev-vdW-DF2 missed our pass mark (0.5 eV and 15%). For 3 that burn two precursors' ligands, the mean absolute error was 5.53 eV (8.9% of the mean size) in rev-vdW-DF2, 4.46 (7.1%) in r²SCAN+rVV10, 5.67 (9.1%) in optB88-vdW and 4.88 (7.8%) in RPBE. So rev-vdW-DF2 missed our pass mark (the same).", "Against 15 barriers of small molecules on Ru, Rh, Ir and NiAl, derived from measurements (three are those of functionals that match molecular beams, one of them RPBE), the mean absolute error was 0.41 eV (46% of the mean size) in rev-vdW-DF2, 0.50 (55%) in r²SCAN+rVV10, 0.35 (39%) in optB88-vdW and 0.16 (18%) in RPBE. On average rev-vdW-DF2 put the 7 from the gas 0.56 eV (77%) too low, the 5 splittings on the surface 0.29 eV (31%) too low and the 3 recombinations 0.28 eV (22%) too high. In rev-vdW-DF2, 29 differences between them of over 0.2 eV (0.87 on average) were 58% off, and 86% had the right sign. So rev-vdW-DF2 missed our pass mark (0.2 eV and 25%, with differences under 50% off and 85% right in sign). RPBE met it. Trends between faces are barely tested. No measured case had a halogen, a precursor or a large ligand, or was on Mo or a silicide.", "Against 9 binding energies of H, O and small molecules on Ru, Rh and Ir, derived from measurements, the mean absolute error was 0.33 eV (29% of the mean size) in rev-vdW-DF2, 0.49 (43%) in r²SCAN+rVV10, 0.33 (29%) in optB88-vdW and 0.29 (25%) in RPBE. In rev-vdW-DF2, all of them were too strong. RPBE's error is mostly that of NH₃ and two alkanes, which it binds too weakly or not at all. In rev-vdW-DF2, 7 differences between them of over 0.2 eV (0.61 on average) were 25% off, and 100% had the right sign. So rev-vdW-DF2 missed our pass mark (0.2 eV and 25%, with differences under 50% off and 85% right in sign). Trends between faces are barely tested. No measured case had a halogen, a precursor or a large ligand, or was on Mo or a compound."], "this_network": {"fragments": 94, "steps": {"with a saddle": 136, "with no saddle on their lowest proposed path": 1, "with an estimated top": 6, "dropped, since a fragment of theirs falls apart by itself": 1}, "layers": 18}, "how_steps_are_given": "Each functional's list is the reaction energy and the barrier (electronic, in eV), and log10 of the rate constant per second at 200, 300 and 400 °C. All are for the bare face, and count from reactants that lie apart, so crowding changes them. A rate is the constant times each reactant's coverage, and a landing's is for one site at its dose's pressure. The bonds and the prefactor are rev-vdW-DF2's, and the prefactor goes with the electronic barrier at 300 °C. The lists of fastest steps rank only scissions, chosen transfers and desorption, and not additions or most other reverse steps, which may be faster.", "cycle": {"simulation": "rev-vdW-DF2's at 400 °C", "outcome": "the cycles deposit an excess of the co-reactant's metal, with solid Al4C3 favoured; the co-reactant by itself, from the clean face, goes on depositing its own metal", "route": "A closed route for one unit of film, which doesn't run at any useful rate. It's pieced together from the commonest steps in any of that simulation's cycles, with a preference for taking up a co-reactant and for ordinary by-products.", "net": {"reaction": "TiCpCl3(g) + 5 AlH3(N(CH3)3)(g) → Al3Ti(s) + AlCp(g) + AlCl3(g) + 5 N(CH3)3(g) + 15/2 H2(g)", "electronic energy, and free energy at 200, 300 and 400 °C with each gas at 1 bar, in eV": {"rev-vdW-DF2": [1.06, -4.19, -5.2, -6.22], "r²SCAN+rVV10": [1.45, -3.81, -4.82, -5.83], "optB88-vdW": [1.92, -3.34, -4.35, -5.36], "RPBE": [-0.35, -5.61, -6.62, -7.64]}, "agreement": "The functionals agree on the sign at 300 °C, where they differ by up to 2.27 eV, or 43% of its mean size.", "by_other_methods": {"about": "Enthalpy at 298 K, partly from measurement. The gases and the solid's free atoms are in each method, in Gaussians, with rev-vdW-DF2's vibrations. The atoms condense by their elements' measured enthalpies of sublimation (CRC Handbook, 2000), and a compound forms from its elements in rev-vdW-DF2. It has no spin–orbit coupling, whose lowering of a heavy atom would put deposition further downhill. No rate or simulation uses it. Against the tabulated enthalpies of 12 reductions of gaseous halides and oxides by H₂, the mean absolute error was 0.46 eV (20% of the mean size) in ωB97M-V, 0.55 (23%) in ωB97M(2) and 0.35 (15%) in CCSD(T). So ωB97M-V missed our pass mark (0.5 eV and 15%). On the 26 reactions by which the slabs' methods were checked, the mean absolute error was 0.72 eV (21% of the mean size) in ωB97M-V, 0.85 (25%) in ωB97M(2) and 0.32 (9.4%) in CCSD(T). On the 3 that burn ligands, the mean absolute error was 1.68 eV (2.7% of the mean size) in ωB97M-V, 1.68 (2.7%) in ωB97M(2) and 0.32 (2.1%) in CCSD(T) (on the 1 that gave a value). No scored case had Rh or Ir.", "enthalpy_at_25_°C_eV": {"CCSD(T)": 1.16, "ωB97M-V": 0.61, "ωB97M(2)": 1.21}}}, "doses": [{"dose": "TiCpCl3", "sum": "TiCpCl3(g) + 5 Al* → Al3Ti(s) + AlCp(g) + AlCl3(g)", "steps": [{"step": "TiCpCl3(g) → TiCpCl3*", "rev-vdW-DF2": [-0.92, 0.0, 3.7, 3.7, 3.7], "r²SCAN+rVV10": [-1.12, 0.0, 3.7, 3.7, 3.7], "optB88-vdW": [-1.07, 0.0, 3.7, 3.7, 3.7], "RPBE": [-0.1, 0.0, 0.4, 0.4, 0.5]}, {"step": "TiCpCl3* → TiCpCl2* + Cl*", "rev-vdW-DF2": [-0.87, 8.9, 9.5, 9.9], "r²SCAN+rVV10": [-0.87, 0.4, 7.8, 8.6, 9.1], "optB88-vdW": [-0.75, 9.0, 9.5, 9.9], "RPBE": [-0.43, 0.58, 5.9, 7.0, 7.7], "bonds_at_the_saddle": "Ti–Cl 3.10 Å", "log10_prefactor": 12.1}, {"step": "TiCpCl2* → TiCl2* + (Cp)*", "note": "Its top is the highest of several saddles.", "rev-vdW-DF2": [0.8, 1.39, -0.5, 2.1, 3.8], "r²SCAN+rVV10": [0.93, 1.55, -2.1, 0.7, 2.7], "optB88-vdW": [0.78, 1.34, 0.1, 2.6, 4.3], "RPBE": [0.69, 1.27, 0.8, 3.1, 4.7], "bonds_at_the_saddle": "Ti–C 3.95 Å", "log10_prefactor": 14.3}, {"step": "Al* + (Cp)* → Al(Cp)*", "rev-vdW-DF2": [-0.42, 0.37, 8.6, 9.3, 9.7], "r²SCAN+rVV10": [-0.59, 0.39, 8.4, 9.1, 9.6], "optB88-vdW": [-0.38, 0.39, 8.4, 9.1, 9.6], "RPBE": [-0.54, 0.38, 8.5, 9.2, 9.7], "bonds_at_the_saddle": "Al–C 2.56 Å", "log10_prefactor": 12.5}, {"step": "Al(Cp)* → AlCp(g)", "rev-vdW-DF2": [1.94, 1.94, -3.7, -0.3, 2.1], "r²SCAN+rVV10": [2.32, 2.32, -7.8, -3.7, -0.8], "optB88-vdW": [1.86, 1.86, -2.8, 0.4, 2.7], "RPBE": [1.3, 1.3, 3.1, 5.3, 6.8], "log10_prefactor": 16.7}, {"step": "TiCl2* → TiCl* + Cl*", "rev-vdW-DF2": [0.64, 0.84, 4.1, 5.6, 6.7], "r²SCAN+rVV10": [0.57, 0.79, 4.5, 6.0, 7.0], "optB88-vdW": [0.64, 0.84, 4.1, 5.6, 6.7], "RPBE": [0.4, 0.66, 5.9, 7.2, 8.0], "bonds_at_the_saddle": "Ti–Cl 3.15 Å", "log10_prefactor": 13.0}, {"step": "TiCl* → Ti* + Cl*", "rev-vdW-DF2": [0.92, 0.99, 1.9, 3.7, 5.0], "r²SCAN+rVV10": [1.03, 1.12, 0.5, 2.6, 4.0], "optB88-vdW": [0.92, 0.97, 2.1, 3.9, 5.2], "RPBE": [1.07, 1.11, 0.6, 2.7, 4.1], "bonds_at_the_saddle": "Ti–Cl 3.93 Å", "log10_prefactor": 12.4}, {"step": "Al* + Cl* → AlCl*", "rev-vdW-DF2": [-0.28, 0.4, 8.4, 9.2, 9.7], "r²SCAN+rVV10": [-0.35, 0.49, 7.5, 8.4, 9.0], "optB88-vdW": [-0.28, 0.39, 8.5, 9.2, 9.7], "RPBE": [-0.33, 0.39, 8.5, 9.2, 9.7], "bonds_at_the_saddle": "Al–Cl 2.77 Å", "log10_prefactor": 12.7}, {"step": "AlCl* + Cl* → AlCl2*", "rev-vdW-DF2": [-0.34, 0.02, 12.2, 12.2, 12.2], "r²SCAN+rVV10": [-0.35, 0.05, 11.9, 12.0, 12.0], "optB88-vdW": [-0.34, 0.02, 12.2, 12.2, 12.3], "RPBE": [-0.27, 0.07, 11.7, 11.8, 11.9], "bonds_at_the_saddle": "Al–Cl 3.19 Å", "log10_prefactor": 12.4}, {"step": "AlCl2* + Cl* → AlCl3*", "rev-vdW-DF2": [-0.2, 0.04, 11.8, 11.9, 11.9], "r²SCAN+rVV10": [-0.23, 0.05, 11.6, 11.7, 11.8], "optB88-vdW": [-0.22, 0.03, 11.8, 11.9, 11.9], "RPBE": [-0.14, 0.11, 11.0, 11.2, 11.4], "bonds_at_the_saddle": "Al–Cl 3.10 Å", "log10_prefactor": 12.2}, {"step": "AlCl3* → AlCl3(g)", "rev-vdW-DF2": [2.06, 2.06, -4.8, -1.2, 1.4], "r²SCAN+rVV10": [2.14, 2.14, -5.7, -1.9, 0.8], "optB88-vdW": [2.05, 2.05, -4.6, -1.0, 1.5], "RPBE": [1.22, 1.22, 4.2, 6.3, 7.7], "log10_prefactor": 17.0}, {"step": "Ti* → Ti(s)", "reaction_energy_eV": {"rev-vdW-DF2": -0.8, "r²SCAN+rVV10": -0.58, "optB88-vdW": -0.79, "RPBE": -0.67}}, {"step": "1/2 Ti(s) + Al* → 1/2 TiAl2(s)", "times": "2", "reaction_energy_eV": {"rev-vdW-DF2": -0.69, "r²SCAN+rVV10": -0.79, "optB88-vdW": -0.66, "RPBE": -0.66}}, {"step": "TiAl2(s) + Al* → Al3Ti(s)", "reaction_energy_eV": {"rev-vdW-DF2": -0.32, "r²SCAN+rVV10": -0.39, "RPBE": -0.32}}]}, {"dose": "AlH3(N(CH3)3)", "sum": "5 AlH3(N(CH3)3)(g) → 5 Al* + 5 N(CH3)3(g) + 15/2 H2(g)", "steps": [{"step": "AlH3(N(CH3)3)(g) → AlH3(N(CH3)3)*", "times": "5", "rev-vdW-DF2": [-1.46, 0.0, 4.9, 4.9, 4.9], "r²SCAN+rVV10": [-1.67, 0.0, 4.9, 4.9, 4.9], "optB88-vdW": [-1.39, 0.0, 4.9, 4.9, 4.9], "RPBE": [-0.62, 0.0, 4.9, 4.9, 4.7]}, {"step": "AlH3(N(CH3)3)* → AlH2(N(CH3)3)* + H*", "times": "5", "rev-vdW-DF2": [-0.16, 0.06, 13.0, 13.0, 13.1], "r²SCAN+rVV10": [-0.19, 0.06, 13.0, 13.0, 13.1], "optB88-vdW": [-0.12, 0.11, 12.3, 12.5, 12.6], "RPBE": [-0.11, 0.15, 11.9, 12.1, 12.3], "bonds_at_the_saddle": "Al–H 2.17 Å", "log10_prefactor": 13.5}, {"step": "AlH2(N(CH3)3)* → AlH(N(CH3)3)* + H*", "times": "5", "rev-vdW-DF2": [0.18, 0.42, 9.3, 10.0, 10.5], "r²SCAN+rVV10": [0.2, 0.48, 8.5, 9.4, 10.0], "optB88-vdW": [0.22, 0.46, 8.8, 9.6, 10.2], "RPBE": [0.23, 0.51, 8.3, 9.2, 9.8], "bonds_at_the_saddle": "Al–H 2.09 Å", "log10_prefactor": 13.6}, {"step": "AlH(N(CH3)3)* → Al(N(CH3)3)* + H*", "times": "5", "rev-vdW-DF2": [0.15, 0.51, 7.4, 8.3, 9.0], "r²SCAN+rVV10": [0.1, 0.58, 6.6, 7.7, 8.5], "optB88-vdW": [0.19, 0.49, 7.6, 8.5, 9.1], "RPBE": [0.11, 0.5, 7.5, 8.4, 9.1], "bonds_at_the_saddle": "Al–H 3.40 Å", "log10_prefactor": 12.8}, {"step": "Al(N(CH3)3)* → Al* + N(CH3)3*", "times": "5", "rev-vdW-DF2": [-0.16, 0.51, 8.4, 9.3, 9.9], "r²SCAN+rVV10": [-0.02, 0.73, 6.1, 7.4, 8.3], "optB88-vdW": [-0.18, 0.48, 8.7, 9.6, 10.1], "RPBE": [-0.02, 0.36, 9.9, 10.6, 11.0], "bonds_at_the_saddle": "Al–N 3.14 Å", "log10_prefactor": 13.8}, {"step": "N(CH3)3* → N(CH3)3(g)", "times": "5", "rev-vdW-DF2": [1.04, 1.04, 6.6, 8.3, 9.4], "r²SCAN+rVV10": [1.13, 1.13, 5.7, 7.5, 8.8], "optB88-vdW": [1.1, 1.1, 6.0, 7.8, 9.0], "RPBE": [0.27, 0.27, 13.0, 13.1, 13.1], "log10_prefactor": 17.4}, {"step": "2 H* → H2*", "times": "15/2", "note": "Its top is the highest of several saddles.", "rev-vdW-DF2": [0.25, 0.7, 6.2, 7.6, 8.6], "r²SCAN+rVV10": [0.32, 0.78, 5.4, 7.0, 8.1], "optB88-vdW": [0.21, 0.68, 6.4, 7.8, 8.8], "RPBE": [-0.02, 0.54, 7.9, 9.1, 9.9], "bonds_at_the_saddle": "H–H 0.78 Å", "log10_prefactor": 13.8}, {"step": "H2* → H2(g)", "times": "15/2", "rev-vdW-DF2": [0.05, 0.05, 11.3, 11.2, 11.1], "r²SCAN+rVV10": [0.05, 0.05, 11.3, 11.2, 11.2], "optB88-vdW": [0.06, 0.06, 11.1, 11.1, 11.0], "RPBE": [-0.01, 0.0, 11.9, 11.8, 11.6], "log10_prefactor": 11.7}]}]}, "competing_reactions": {"fastest_steps_of_each_reactant_and_ligand": {"TiCpCl3*": [{"step": "TiCpCl3* → TiCpCl2* + Cl*", "values": "as above"}, {"step": "TiCpCl3* → TiCpCl3(g)", "rev-vdW-DF2": [0.92, 0.92, 7.6, 9.1, 10.2], "r²SCAN+rVV10": [1.12, 1.12, 5.5, 7.4, 8.7], "optB88-vdW": [1.07, 1.07, 6.1, 7.9, 9.1], "RPBE": [0.1, 0.1, 13.0, 13.1, 13.1], "log10_prefactor": 17.3}, {"step": "TiCpCl3* + Al* → TiCpCl2* + AlCl*", "rev-vdW-DF2": [-1.15, 0.42, 7.3, 8.1, 8.7], "r²SCAN+rVV10": [-1.22, 0.56, 5.8, 6.9, 7.6], "optB88-vdW": [-1.03, 0.48, 6.7, 7.6, 8.2], "RPBE": [-0.77, 1.03, 0.8, 2.7, 4.1], "bonds_at_the_saddle": "Ti–Cl 2.57 Å, Cl–Al 3.02 Å", "log10_prefactor": 11.8}], "AlH3(N(CH3)3)*": [{"step": "AlH3(N(CH3)3)* → AlH2(N(CH3)3)* + H*", "values": "as above"}, {"step": "AlH3(N(CH3)3)* → AlH3* + N(CH3)3*", "rev-vdW-DF2": [-0.12, 0.57, 7.4, 8.5, 9.2], "r²SCAN+rVV10": [-0.08, 0.7, 6.1, 7.3, 8.2], "optB88-vdW": [-0.14, 0.54, 7.7, 8.7, 9.4], "RPBE": [-0.12, 0.46, 8.6, 9.4, 10.0], "bonds_at_the_saddle": "Al–N 2.77 Å", "log10_prefactor": 13.5}, {"step": "AlH3(N(CH3)3)* → AlH3(N(CH3)3)(g)", "rev-vdW-DF2": [1.46, 1.46, 2.7, 5.3, 7.1], "r²SCAN+rVV10": [1.67, 1.67, 0.4, 3.4, 5.5], "optB88-vdW": [1.39, 1.39, 3.5, 6.0, 7.7], "RPBE": [0.62, 0.62, 11.6, 12.6, 13.1], "log10_prefactor": 18.1}], "(Cp)*": [{"step": "(Cp)* → cyclo[CCHCHCHCH]* + H*", "rev-vdW-DF2": [0.5, 1.02, 3.6, 5.2, 6.3], "r²SCAN+rVV10": [0.49, 1.0, 3.8, 5.3, 6.4], "optB88-vdW": [0.48, 1.1, 2.7, 4.4, 5.6], "RPBE": [0.67, 1.22, 1.5, 3.4, 4.8], "bonds_at_the_saddle": "C–H 1.64 Å", "log10_prefactor": 14.1}], "N(CH3)3*": [{"step": "N(CH3)3* → N(CH3)3(g)", "values": "as above"}, {"step": "N(CH3)3* → CH3N(CH2)CH3* + H*", "rev-vdW-DF2": [1.57, -2.2, 0.4, 2.3], "r²SCAN+rVV10": [0.31, 1.63, -2.8, -0.1, 1.8], "optB88-vdW": [0.28, 1.63, -2.8, -0.1, 1.9], "RPBE": [0.49, 1.72, -3.8, -0.9, 1.2], "bonds_at_the_saddle": "C–H 1.52 Å", "log10_prefactor": 14.2}]}, "the_precursor_alone": {"about": "One dose and purge of the precursor on the clean face at 400 °C, in rev-vdW-DF2's simulation.", "gases_given_off_less_taken_up_per_nm2": {"H2(g)": 3.6, "TiCpCl3(g)": -3.5, "AlCl3(g)": 2.1, "TiCl4(g)": 0.91, "AlCp(g)": 0.51, "AlCl(g)": 0.49, "TiCl3(g)": 0.0071}, "left_on_each_nm2": {"CCC*": 1.8, "Ti(cyclo[CCHCHCHCH])*": 1.5, "C*": 0.23}, "one_of_its_routes": "Al3Ti(s) + TiCpCl3(g) → TiAl2(s) + Ti(cyclo[CCHCHCHCH])* + AlCl3(g) + 1/2 H2(g)", "steps": [{"step": "TiCpCl3(g) → TiCpCl3*", "values": "as above"}, {"step": "TiCpCl3* → TiCpCl2* + Cl*", "values": "as above"}, {"step": "TiCpCl2* → TiCpCl* + Cl*", "rev-vdW-DF2": [0.21, 0.3, 9.8, 10.3, 10.7], "r²SCAN+rVV10": [0.38, 0.38, 9.6, 10.1, 10.6], "optB88-vdW": [0.24, 0.31, 9.7, 10.3, 10.7], "RPBE": [0.15, 0.25, 10.3, 10.7, 11.1], "bonds_at_the_saddle": "Ti–Cl 3.31 Å", "log10_prefactor": 13.0}, {"step": "TiCpCl* → Ti(Cp)* + Cl*", "rev-vdW-DF2": [0.14, 0.38, 8.8, 9.6, 10.1], "r²SCAN+rVV10": [-0.07, 0.21, 10.7, 11.1, 11.3], "optB88-vdW": [0.13, 0.36, 9.0, 9.7, 10.2], "RPBE": [-0.11, 0.28, 10.0, 10.5, 10.9], "bonds_at_the_saddle": "Ti–Cl 3.29 Å", "log10_prefactor": 12.9}, {"step": "Ti(Cp)* → Ti(cyclo[CCHCHCHCH])* + H*", "rev-vdW-DF2": [0.64, 1.7, -4.1, -1.2, 0.8], "r²SCAN+rVV10": [0.74, 1.96, -6.8, -3.5, -1.1], "optB88-vdW": [0.63, 1.76, -4.7, -1.8, 0.3], "RPBE": [0.93, 1.9, -6.2, -3.0, -0.7], "bonds_at_the_saddle": "C–H 1.62 Å", "log10_prefactor": 13.7}, {"step": "2 H* → H2*", "times": "1/2", "values": "as above"}, {"step": "H2* → H2(g)", "times": "1/2", "values": "as above"}, {"step": "Al3Ti(s) → TiAl2(s) + Al*", "reaction_energy_eV": {"rev-vdW-DF2": 0.32, "r²SCAN+rVV10": 0.39, "RPBE": 0.32}}, {"step": "Al* + Cl* → AlCl*", "values": "as above"}, {"step": "AlCl* + Cl* → AlCl2*", "values": "as above"}, {"step": "AlCl2* + Cl* → AlCl3*", "values": "as above"}, {"step": "AlCl3* → AlCl3(g)", "values": "as above"}]}, "by_thermodynamics": {"about": "Each reactant's most favourable overall reaction by itself or with the film, whatever its rate, among the calculated solids and this network's gases, by rev-vdW-DF2's free energy at 300 °C.", "TiCpCl3": {"reaction": "4 Al3Ti(s) + TiCpCl3(g) → AlCl3(s) + 5 TiC(s) + 11 Al(s) + 5/2 H2(g)", "electronic energy, and free energy at 200, 300 and 400 °C with each gas at 1 bar, in eV": {"rev-vdW-DF2": [-3.36, -4.58, -4.71, -4.83], "r²SCAN+rVV10": [-3.48, -4.7, -4.83, -4.95], "optB88-vdW": [-3.68, -4.91, -5.03, -5.16], "RPBE": [-0.42, -1.65, -1.77, -1.9]}, "agreement": "The functionals agree on the sign at 300 °C, where they differ by up to 3.26 eV, or 80% of its mean size."}, "AlH3(N(CH3)3)": {"reaction": "3 Al3Ti(s) + AlH3(N(CH3)3)(g) → AlN(s) + 3 TiC(s) + 9 Al(s) + 6 H2(g)", "electronic energy, and free energy at 200, 300 and 400 °C with each gas at 1 bar, in eV": {"rev-vdW-DF2": [-2.67, -6.53, -7.11, -7.7], "r²SCAN+rVV10": [-2.65, -6.51, -7.09, -7.68], "optB88-vdW": [-2.82, -6.68, -7.26, -7.85], "RPBE": [-1.25, -5.11, -5.69, -6.28]}, "agreement": "The functionals agree on the sign at 300 °C, where they differ by up to 1.57 eV, or 23% of its mean size."}}, "decomposition_in_the_gas": {"method": "Single points in Gaussian bases in our DFT code, on PBE0-D3(BJ) structures, for the single steps that a search with the learned potential OrbMol-v2 found likeliest. Saddles have transition-state theory's rates, and bonds that break without one a ceiling, from rejoining at every collision. The rates are for 10 Pa of the vapour in 100 Pa of N2, and are forward ones alone, so less is lost where the products rejoin. Surfaces, chains and routes of several steps aren't counted, and can be far faster. Against 5 measured rates of silanes' and aluminium alkyls' eliminations at high pressure, the rates were off by a mean factor of 18.1 in ωB97M-V, 19.8 in PBE0-D3(BJ) and 86.0 in r²SCAN-D4. As free-energy barriers, in ωB97M-V, 8 differences between them of over 0.2 eV (0.68 on average) were 29% off, and 100% had the right sign. So ωB97M-V missed our pass mark (tenfold, with differences under 50% off and 85% right in sign). No transition metal's rate was checked, nor the slowing at low pressure. These rates aren't in the simulation.", "TiCpCl3": {"fastest_at_400_°C": "TiCpCl3 → TiCl3 + Cp", "doubts": ["Some of these results are doubtful; see the notes after them."], "log10 of a ceiling on the calculated channels' forward rate per second at 200, 300 and 400 °C": {"ωB97M-V": [-12.3, -6.8, -3.0], "PBE0-D3(BJ)": [-13.6, -7.9, -3.9], "r²SCAN-D4": [-15.0, -9.1, -4.9], "ωB97M(2)": [-17.0, -10.7, -6.3], "CCSD(T)": [-16.8, -10.5, -6.1]}, "notes_on_the_results": {"doubts": ["ωB97M-V's energy of TiCpCl3 → TiCl3 + Cp is 40 kJ/mol below CCSD(T)'s 346 (both electronic), so the main value is unsure."]}}, "AlH3(N(CH3)3)": {"fastest_at_400_°C": "AlH3(N(CH3)3) → AlH3 + N(CH3)3", "log10 of a ceiling on the calculated channels' forward rate per second at 200, 300 and 400 °C": {"ωB97M-V": [2.3, 4.2, 5.3], "PBE0-D3(BJ)": [2.3, 4.2, 5.3], "r²SCAN-D4": [2.0, 4.1, 5.2], "ωB97M(2)": [2.2, 4.2, 5.3], "CCSD(T)": [2.1, 4.1, 5.3]}}}}, "simulated_growth": {"about": "Simulated every 25 °C. Growth is the metal's atoms a nm² in the last cycle, and counts from 0.15. It's unlimited, as in chemical vapour deposition, if it's over 30 or if a dose of the precursor by itself still deposits over a quarter as much after 200 to 1,900 s of it, on the shared steps, which lack any traps or routes that this cycle's add. That deposit may then still be changing, by tenfold or more. What one reactant deposits otherwise is named at about that share, and etching is a net loss of the metal. Such rates assume an endless supply of gas. Self-limited growth needn't be saturated, since the cycle may clear the residues that stop a reactant by itself. A window is where growth is self-limited, the metal's share of the deposit is within 9 at.% of the film's, the precursor doesn't go on depositing with its residues, and no foreign solid is named. One is named only if it's favoured at the end of every dose (in unlimited growth, of the precursor's), among the elements and the incomplete set of compounds, nearly all binary, that were calculated. The face also has to hold over one atom a nm² of each of its foreign elements, even if only in whole ligands, so a solid may be favoured within a window too. Of several, the one that gains most for each of its atoms is named, though another may be more stable. Where the cycles swing, and no solid passes that test in all of them, one that passes it in over half of them is named. All four functionals put every checked deposition from a halide, a carbonyl or RuO4 too far uphill, by about half of its enthalpy's mean size, so a lack of growth, or etching, may be false even where they agree.", "doubt": "The precursor's carbon has no sink in the model's main runs, so any that stays shuts the face, and limits the growth by assumption. A lack of deposition by the precursor alone, or a window's upper end, is therefore no sign that it's stable. In the other limit, if its carbon can also become graphite with no barrier, which may be too easy, the precursor alone first goes on depositing at 350 °C in rev-vdW-DF2. Only bare C atoms and chains become graphite, so any other fragments can jam the face, and delay that by over 100 K.", "rev-vdW-DF2": {"outcomes": {"50 to 325 °C": "the cycles deposit an excess of the co-reactant's metal; the co-reactant by itself, from the clean face, goes on depositing its own metal", "350 to 425 °C": "the cycles deposit an excess of the co-reactant's metal, with solid Al4C3 favoured; the co-reactant by itself, from the clean face, goes on depositing its own metal", "450 °C": "the cycles deposit an excess of the co-reactant's metal, off the film's composition, with solid Al4C3 favoured; the co-reactant by itself, from the clean face, goes on depositing its own metal", "475 °C": "the cycles deposit an excess of the co-reactant's metal, off the film's composition, with solid TiC favoured; the co-reactant by itself, from the clean face, goes on depositing its own metal", "500 °C": "the cycles deposit an excess of the co-reactant's metal, off the film's composition, with solid AlN favoured; the co-reactant by itself, from the clean face, goes on depositing its own metal", "525 to 650 °C": "the cycles deposit an excess of the co-reactant's metal, off the film's composition, with solid AlN favoured; a dose converts or removes nearly all of the main solid within reach, so the amounts may depend on that assumed depth; the co-reactant by itself, from the clean face, goes on depositing its own metal"}, "°C": [100, 150, 200, 250, 300, 350, 400], "Ti in a cycle": [0, 0, 0, 0, 0, 0.057, 0.025], "Al in a cycle": [250000, 2500000, 11000000, 12000000, 12000000, 11000000, 11000000], "Ti from the precursor alone, with no sink for its carbon": [0, 0, 0, 0, 0, 0.028, 0], "Ti from the precursor alone, if its residues can form solids, and its carbon graphite, with no barrier": [0, 0, 0, 0, 0, 0.22, 6.1], "atoms from AlH3(N(CH3)3) alone, in one dose after a long exposure of the clean face": [700000, 7500000, 13000000, 12000000, 96, 420, 5100], "still_changing_in_the_last_cycle": "50 and 425 °C", "where_the_layer_swings_from_cycle_to_cycle_so_that_the_last_ones'_mean_is_given": "450 to 475 °C", "C left in broken ligands by its first dose": [0, 0, 0.53, 1.9, 6.0, 11, 13]}, "r²SCAN+rVV10": {"outcomes": {"50 to 400 °C": "the cycles deposit an excess of the co-reactant's metal; the co-reactant by itself, from the clean face, goes on depositing its own metal", "425 °C": "the cycles deposit an excess of the co-reactant's metal, off the film's composition, with solid Al4C3 favoured; the co-reactant by itself, from the clean face, goes on depositing its own metal", "450 °C": "the cycles deposit an excess of the co-reactant's metal, with solid Al4C3 favoured; the co-reactant by itself, from the clean face, goes on depositing its own metal", "475 to 500 °C": "the cycles deposit an excess of the co-reactant's metal, off the film's composition, with solid Al4C3 favoured; the co-reactant by itself, from the clean face, goes on depositing its own metal", "525 to 600 °C": "the cycles deposit an excess of the co-reactant's metal, off the film's composition, with solid AlN favoured; the co-reactant by itself, from the clean face, goes on depositing its own metal", "625 to 650 °C": "the cycles deposit an excess of the co-reactant's metal, off the film's composition, with solid AlN favoured; a dose converts or removes nearly all of the main solid within reach, so the amounts may depend on that assumed depth; the co-reactant by itself, from the clean face, goes on depositing its own metal"}, "°C": [100, 150, 200, 250, 300, 350, 400], "Ti in a cycle": [0, 0, 0, 0, 0, 0, 0.094], "Al in a cycle": [13000, 210000, 1500000, 8600000, 12000000, 11000000, 11000000], "Ti from the precursor alone, with no sink for its carbon": [0, 0, 0, 0, 0, 0, 0.013], "Ti from the precursor alone, if its residues can form solids, and its carbon graphite, with no barrier": [0, 0, 0, 0, 0, 0.01, 1.2], "atoms from AlH3(N(CH3)3) alone, in one dose after a long exposure of the clean face": [23000, 360000, 3200000, 670, 92, 150, 400], "still_changing_in_the_last_cycle": "50 to 75 and 525 °C", "C left in broken ligands by its first dose": [0, 0, 0, 1.1, 2.3, 7.0]}, "optB88-vdW": {"outcomes": {"50 to 300 °C": "the cycles deposit an excess of the co-reactant's metal; the co-reactant by itself, from the clean face, goes on depositing its own metal", "325 to 425 °C": "the cycles deposit an excess of the co-reactant's metal, with solid Al4C3 favoured; the co-reactant by itself, from the clean face, goes on depositing its own metal", "450 to 475 °C": "the cycles deposit an excess of the co-reactant's metal, off the film's composition, with solid Al4C3 favoured; the co-reactant by itself, from the clean face, goes on depositing its own metal", "500 to 550 °C": "the cycles deposit an excess of the co-reactant's metal, off the film's composition, with solid AlN favoured; the co-reactant by itself, from the clean face, goes on depositing its own metal", "575 to 650 °C": "the cycles deposit an excess of the co-reactant's metal, off the film's composition, with solid AlN favoured; a dose converts or removes nearly all of the main solid within reach, so the amounts may depend on that assumed depth; the co-reactant by itself, from the clean face, goes on depositing its own metal"}, "°C": [100, 150, 200, 250, 300, 350, 400], "Ti in a cycle": [0, 0, 0, 0, 0, 0.034, 0.028], "Al in a cycle": [160000, 1600000, 4700000, 8800000, 11000000, 11000000, 11000000], "Ti from the precursor alone, with no sink for its carbon": [0, 0, 0, 0, 0.0059, 0.009, 0], "Ti from the precursor alone, if its residues can form solids, and its carbon graphite, with no barrier": [0, 0, 0, 0, 0.01, 0.25, 6.7], "atoms from AlH3(N(CH3)3) alone, in one dose after a long exposure of the clean face": [490000, 5500000, 13000000, 320000, 74, 33, 100], "still_changing_in_the_last_cycle": "400 to 425 and 475 to 500 °C", "where_the_layer_swings_from_cycle_to_cycle_so_that_the_last_ones'_mean_is_given": "450 °C", "C left in broken ligands by its first dose": [0, 0.0061, 0.47, 0.91, 3.7, 9.8, 14]}, "RPBE": {"outcomes": {"50 to 650 °C": "the cycles deposit an excess of the co-reactant's metal; the co-reactant by itself, from the clean face, goes on depositing its own metal"}, "°C": [100, 150, 200, 250, 300, 350, 400], "Ti in a cycle": [0, 0, 0, 0, 0, 0, 0], "Al in a cycle": [320000, 1000000, 1700000, 1900000, 1600000, 1100000, 720000], "Ti from the precursor alone, with no sink for its carbon": [0, 0, 0, 0, 0, 0, 0], "Ti from the precursor alone, if its residues can form solids, and its carbon graphite, with no barrier": [0, 0, 0, 0, 0, 0, 0], "atoms from AlH3(N(CH3)3) alone, in one dose after a long exposure of the clean face": [320000, 1000000, 1700000, 1900000, 1600000, 1100000, 720000], "C left in broken ligands by its first dose": [0, 0, 0, 0, 0, 0, 0]}, "rev-vdW-DF2, if every adsorbate crowds every other": {"50 to 300 °C": "the cycles deposit an excess of the co-reactant's metal; the co-reactant by itself, from the clean face, goes on depositing its own metal", "325 °C": "the cycles deposit an excess of the co-reactant's metal, with solid Al4C3 favoured; the co-reactant by itself, from the clean face, goes on depositing its own metal", "350 to 375 °C": "the cycles deposit an excess of the co-reactant's metal; the co-reactant by itself, from the clean face, goes on depositing its own metal", "400 °C": "the cycles deposit an excess of the co-reactant's metal, off the film's composition; the co-reactant by itself, from the clean face, goes on depositing its own metal", "425 to 500 °C": "the cycles deposit an excess of the co-reactant's metal, off the film's composition, with solid TiC favoured; the co-reactant by itself, from the clean face, goes on depositing its own metal", "525 °C": "the cycles deposit an excess of the co-reactant's metal, off the film's composition; the co-reactant by itself, from the clean face, goes on depositing its own metal", "550 to 575 °C": "the cycles deposit an excess of the co-reactant's metal, off the film's composition, with solid AlN favoured; the co-reactant by itself, from the clean face, goes on depositing its own metal", "600 to 650 °C": "the cycles deposit an excess of the co-reactant's metal, off the film's composition; the co-reactant by itself, from the clean face, goes on depositing its own metal"}, "rev-vdW-DF2, if a metal atom can join or leave the film with one halogen, as at a kink": {"50 to 325 °C": "the cycles deposit an excess of the co-reactant's metal; the co-reactant by itself, from the clean face, goes on depositing its own metal", "350 to 425 °C": "the cycles deposit an excess of the co-reactant's metal, with solid Al4C3 favoured; the co-reactant by itself, from the clean face, goes on depositing its own metal", "450 °C": "the cycles deposit an excess of the co-reactant's metal, off the film's composition, with solid Al4C3 favoured; the co-reactant by itself, from the clean face, goes on depositing its own metal", "475 °C": "the cycles deposit an excess of the co-reactant's metal, off the film's composition, with solid TiC favoured; the co-reactant by itself, from the clean face, goes on depositing its own metal", "500 °C": "the cycles deposit an excess of the co-reactant's metal, off the film's composition, with solid AlN favoured; the co-reactant by itself, from the clean face, goes on depositing its own metal", "525 to 650 °C": "the cycles deposit an excess of the co-reactant's metal, off the film's composition, with solid AlN favoured; a dose converts or removes nearly all of the main solid within reach, so the amounts may depend on that assumed depth; the co-reactant by itself, from the clean face, goes on depositing its own metal"}}, "one_simulated_cycle": {"about": "Cycle 35 of rev-vdW-DF2's simulation at 400 °C, on each nm². Only the largest amounts are given.", "doses": [{"dose": "TiCpCl3", "gases_given_off_less_taken_up": {"AlCl(g)": 0.074, "H2(g)": 0.042, "TiCpCl3(g)": -0.025}, "left_after_its_purge": {"Al*": 9.4, "CCC*": 5.3, "Ti(cyclo[CCHCHCHCH])*": 0.056}, "change_in_solids": {"Al(s)": -0.06}}, {"dose": "AlH3(N(CH3)3)", "gases_given_off_less_taken_up": {"H2(g)": 16000000, "AlH3(N(CH3)3)(g)": -11000000, "N(CH3)3(g)": 11000000, "AlH3(g)": 1.2, "CH3(g)": 0.057, "CH4(g)": 0.013, "CH3CH2CH3(g)": 0.013}, "left_after_its_purge": {"Al*": 9.4, "CCC*": 5.2}, "change_in_solids": {"Al(s)": 11000000}}]}, "simulated_window_up_to_400_°C": {"rev-vdW-DF2": "none", "r²SCAN+rVV10": "none", "optB88-vdW": "none", "RPBE": "none", "agreement": "No functional has one.", "rev-vdW-DF2, if every adsorbate crowds every other": "none", "rev-vdW-DF2, if a metal atom can join or leave the film with one halogen, as at a kink": "none"}}